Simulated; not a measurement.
{"formula": "Sc2Fe5CoB2", "space_group": "P4/mbm", "property": "plasma frequency and Fermi velocity", "method": {"name": "r²SCAN", "program": "The DFT code and BoltzTraP2 26.3.1", "known_error": "In our tests on 28 metals, its plasma frequencies missed the measured ones by 13% in the median and were mostly too high, most of all in the magnets Fe and FeSn, at 1.7 and 2.6 times the measured."}, "notes": ["BoltzTraP2 interpolated the bands from 605 irreducible k-points. The sums over the Fermi surface are at 300 K, without spin–orbit coupling. The plasma frequency is Drude's, unscreened. All electrons are taken to have one mean free path λ, which isn't calculated. Correlations that make electrons heavier are left out.", "These are the figures of the magnetic order that is given, and can change much with that order.", "The remaining notes are on the crystal's structure and ground state.", "r²SCAN puts the magnetic metals Cr, Fe and Co too low in energy beside many of their compounds, so one that has been made can seem unstable, most of all where that element is among its competing phases.", "r²SCAN can give a metal moments that are too large, or that the real one lacks, and can choose the wrong order."], "structure": {"cell": {"a": 8.685, "c": 3.082}, "sites": [["Sc", "4g", 0.1713, 0.6713, 0], ["Fe", "2c", 0, 0.5, 0.5], ["Fe", "8j", 0.066, 0.2107, 0.5], ["Co", "2a", 0, 0, 0], ["B", "4g", 0.377, 0.877, 0]], "relaxed_in": "r²SCAN", "starting_structure": "a calculated one from the Alexandria database"}, "values": {"plasma_frequency_eV": 3.13, "rms_fermi_velocity_1e5_m_per_s": 2.4, "resistivity_times_mean_free_path_1e-16_ohm_m2": 15.4, "lowest_plasma_frequency_eV": 2.85, "highest_plasma_frequency_eV": 3.61, "resistivity_times_mean_free_path_along_best_axis_1e-16_ohm_m2": 12.8, "resistivity_times_mean_free_path_along_worst_axis_1e-16_ohm_m2": 17.2, "spin_polarisation_of_current_percent": 49}, "ground_state": {"method": "r²SCAN", "program": "dft", "energy_above_hull_meV_per_atom": 177, "magnetic_order": "ferromagnetic"}, "notes_on_the_results": {"notes": ["The plasma frequency is 2.85 eV in the ab plane and 3.61 along c, with a root mean square of 3.13.", "The resistivity times λ is 17.2 × 10⁻¹⁶ Ω m² in the ab plane and 12.8 along c, with a harmonic mean of 15.4.", "The mean plasma frequency is 2.70 eV for the majority spin and 1.57 eV for the minority spin, which add in squares. In these sums the two spins have 0.22 and 0.53 states per eV and atom, with root-mean-square velocities of 3.80 and 1.44 × 10⁵ m/s. With one relaxation time, the current's spin polarisation is 49%, in favour of the majority spin."]}, "run_times": {"this_property": ["r²SCAN single point with band energies, 12 runs (20 atoms, 352 k-points, spin-polarised): from 43 s (bands at 112 k-points) to 94 s (bands at 240 k-points) on 16 vCPUs (Intel Xeon), summing to 15 min.", "BoltzTraP2, band interpolation and Boltzmann transport, 4 runs (20 atoms, 24 bands): from 8 s (50 irreducible k-points) to 12 s (605 irreducible k-points) on 4 vCPUs (Intel Xeon), summing to 36 s.", "Together these used 3.9 vCPU-hours."]}}